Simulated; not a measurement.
{"formula": "Ti2(SO4)3", "space_group": "P-1", "property": "electric field gradients and quadrupole couplings", "method": {"name": "r²SCAN+U (U = 1.4 eV on Ti)", "program": "dft", "known_error": "In our tests on 74 crystals, none a known magnet or with a U, 83 quadrupole couplings lay typically 10% from the measured ones, but small ones can be far off, and in four salts with nearly degenerate d orbitals Fe's Mössbauer splittings were mostly 1.6 to 3 times too large."}, "notes": ["The gradients are for atoms at rest. Vzz is the tensor's principal value of largest size. A coupling is the size of eQVzz/h, for the isotope's tabulated quadrupole moment Q (Stone, IAEA, INDC(NDS)-0833, 2021). A site's number counts its element's sites in the structure's order.", "The gradients are those of the magnetic state, whose order, uneven filling of the orbitals or slight distortion can give a site a gradient or an asymmetry that the structure's symmetry forbids. Where it makes a site's atoms differ, the largest is given. An NQR line leaves out the hyperfine field of that order, which would split it.", "The remaining notes are on the crystal's structure and ground state.", "r²SCAN+U can choose the wrong magnetic order, or give one to a crystal that really has none.", "A U can give moments to a compound with one d electron that really has none, as it does the metal SrVO₃, and VO₂, whose ions really pair.", "With a U, an order of the d orbitals can distort a crystal far more than it really does."], "caution": "The crystal's structure or ground state is in some doubt; see the notes after the results.", "structure": {"cell": {"a": 8.4, "b": 8.406, "c": 8.924, "alpha": 62.94, "beta": 62.1, "gamma": 60.76}, "sites": [["Ti", "2i", 0.1438, 0.1425, 0.068], ["Ti", "2i", 0.3526, 0.3543, 0.4474], ["S", "2i", 0.0325, 0.4677, 0.2471], ["S", "2i", 0.2524, 0.9631, 0.7497], ["S", "2i", 0.4512, 0.7551, 0.2557], ["O", "2i", 0.02, 0.62, 0.0794], ["O", "2i", 0.1136, 0.2809, 0.2156], ["O", "2i", 0.1171, 0.893, 0.762], ["O", "2i", 0.1598, 0.4769, 0.3101], ["O", "2i", 0.1601, 0.5143, 0.6202], ["O", "2i", 0.2042, 0.9848, 0.9234], ["O", "2i", 0.2339, 0.1514, 0.6142], ["O", "2i", 0.2622, 0.8891, 0.2363], ["O", "2i", 0.3949, 0.2007, 0.907], ["O", "2i", 0.4511, 0.83, 0.7054], ["O", "2i", 0.465, 0.7685, 0.4083], ["O", "2i", 0.4657, 0.5593, 0.2892]], "relaxed_in": "r²SCAN+U (U = 1.4 eV on Ti)", "starting_structure": "a calculated one from the Materials Project"}, "values": {"sites": {"Ti1": {"Vzz_1e21_V_per_m2": 7.31, "asymmetry": 0.32, "Vzz_axis": "at 18° to its shortest bond (to O)", "isotope": "49Ti", "quadrupole_coupling_size_MHz": 43.6, "highest_NQR_line_MHz": 9.26}, "Ti2": {"Vzz_1e21_V_per_m2": 8.41, "asymmetry": 0.21, "Vzz_axis": "at 31° to its shortest bond (to O)", "isotope": "49Ti", "quadrupole_coupling_size_MHz": 50.2, "highest_NQR_line_MHz": 10.7}, "S1": {"Vzz_1e21_V_per_m2": 1.11, "asymmetry": 0.3, "isotope": "33S", "quadrupole_coupling_size_MHz": 1.87, "highest_NQR_line_MHz": 0.949}, "S2": {"Vzz_1e21_V_per_m2": 1.72, "asymmetry": 0.53, "isotope": "33S", "quadrupole_coupling_size_MHz": 2.88, "highest_NQR_line_MHz": 1.51}, "S3": {"Vzz_1e21_V_per_m2": -1.43, "asymmetry": 0.73, "isotope": "33S", "quadrupole_coupling_size_MHz": 2.39, "highest_NQR_line_MHz": 1.3}, "O1": {"Vzz_1e21_V_per_m2": 14.2, "asymmetry": 0.06, "isotope": "17O", "quadrupole_coupling_size_MHz": 8.79, "highest_NQR_line_MHz": 2.63}, "O2": {"Vzz_1e21_V_per_m2": 14.1, "asymmetry": 0.12, "isotope": "17O", "quadrupole_coupling_size_MHz": 8.74, "highest_NQR_line_MHz": 2.61}, "O3": {"Vzz_1e21_V_per_m2": 14.0, "asymmetry": 0.21, "isotope": "17O", "quadrupole_coupling_size_MHz": 8.65, "highest_NQR_line_MHz": 2.57}, "O4": {"Vzz_1e21_V_per_m2": 14.4, "asymmetry": 0.09, "isotope": "17O", "quadrupole_coupling_size_MHz": 8.9, "highest_NQR_line_MHz": 2.67}, "O5": {"Vzz_1e21_V_per_m2": 14.0, "asymmetry": 0.11, "isotope": "17O", "quadrupole_coupling_size_MHz": 8.68, "highest_NQR_line_MHz": 2.6}, "O6": {"Vzz_1e21_V_per_m2": 14.3, "asymmetry": 0.06, "isotope": "17O", "quadrupole_coupling_size_MHz": 8.83, "highest_NQR_line_MHz": 2.65}, "O7": {"Vzz_1e21_V_per_m2": 14.3, "asymmetry": 0.06, "isotope": "17O", "quadrupole_coupling_size_MHz": 8.83, "highest_NQR_line_MHz": 2.65}, "O8": {"Vzz_1e21_V_per_m2": 14.0, "asymmetry": 0.1, "isotope": "17O", "quadrupole_coupling_size_MHz": 8.66, "highest_NQR_line_MHz": 2.59}, "O9": {"Vzz_1e21_V_per_m2": 14.4, "asymmetry": 0.04, "isotope": "17O", "quadrupole_coupling_size_MHz": 8.9, "highest_NQR_line_MHz": 2.67}, "O10": {"Vzz_1e21_V_per_m2": 14.2, "asymmetry": 0.06, "isotope": "17O", "quadrupole_coupling_size_MHz": 8.78, "highest_NQR_line_MHz": 2.63}, "O11": {"Vzz_1e21_V_per_m2": 14.1, "asymmetry": 0.03, "isotope": "17O", "quadrupole_coupling_size_MHz": 8.75, "highest_NQR_line_MHz": 2.63}, "O12": {"Vzz_1e21_V_per_m2": 14.3, "asymmetry": 0.06, "isotope": "17O", "quadrupole_coupling_size_MHz": 8.85, "highest_NQR_line_MHz": 2.65}}}, "ground_state": {"method": "r²SCAN+U", "program": "dft", "energy_above_hull_meV_per_atom": 9, "magnetic_order": "ferromagnetic", "kind_of_order_is_decided_in_this_method": false}, "notes_on_the_results": {"notes": ["The remaining notes are on the crystal's structure and ground state.", "The crystal's relaxation began in space group R-3 with 34 atoms in the primitive cell, and didn't keep that symmetry.", "The magnetic order is undecided, since the lowest states are too close to rank with confidence.", "The gap depends on the order: in r²SCAN+U and on the same k-points, another state, with opposed spins and no net moment, has a gap that is 0.07 eV wider.", "The electrons with a U may settle in several states, and this is the lowest that a search found in this cell."]}, "run_times": {"this_property": ["r²SCAN+U single point with electric field gradients (34 atoms, 96 k-points, spin-polarised): 63 s on 16 vCPUs (AMD EPYC)."]}}